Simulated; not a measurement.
{"formula": "CdTe0.629S0.371", "space_group": "F-43m", "property": "random alloy", "of": {"alloy": "CdTe1-xSx", "x": 0.371}, "method": {"name": "r²SCAN+rVV10 on a special quasirandom cell of 70 atoms, at 0 K and without the entropy of mixing; the gap is HSE06's without spin–orbit coupling, self-consistent on one k-point, plus what a dense mesh adds in the end members, and with degenerate band edges averaged", "program": "The DFT code, and icet 4.0 for the arrangement", "known_error": "In our tests on 14 alloys of tetrahedral semiconductors, the gap (with spin–orbit coupling, where that was calculated) was on average 0.2 eV narrower than the measured one (mostly at low temperature); outside the nitrides the bowing was on average 0.1 eV off, and usually too small; and six alloys' interaction parameters lay on average 0.03 eV from those fitted to phase diagrams, usually above."}, "notes": ["The distances are means over each shared site's 4 nearest atoms.", "The formation energy is relative to hcp Cd, trigonal Te and orthorhombic S₈.", "Our list of phases has no other structure of this formula, so none was compared."], "structure": {"cell": {"a": 6.26}, "sites": [["Cd", "4a", 0, 0, 0], [{"Te": 0.629, "S": 0.371}, "4c", 0.25, 0.25, 0.25]], "relaxed_in": "r²SCAN+rVV10", "starting_structure": "one between the relaxed CdTe and CdS, both begun in the structure of CdTe, which is a measured one from the Crystallography Open Database"}, "values": {"band_gap_eV": 1.52, "band_gap_with_spin_orbit_eV": 1.33, "gap_type": "direct", "valence_top_at": "Γ", "conduction_bottom_at": "Γ", "bowing_at_this_x_eV": 1.15, "bowing_with_spin_orbit_eV": 1.25, "end_members_gaps_in_this_structure_eV": {"CdTe": 1.57, "CdS": 2.14}, "mixing_energy_meV_per_atom": 23.7, "interaction_parameter_eV_per_shared_site": 0.203, "formation_energy_eV_per_atom": -0.592, "density_g_per_cm3": 5.54, "volume_Å3_per_atom": 30.66, "volume_above_vegards_law_percent": -0.6, "mean_nearest_neighbour_distances_Å": {"Cd–Te": 2.81, "Cd–S": 2.56}}, "ground_state": {"method": "r²SCAN+rVV10", "program": "dft", "energy_above_hull_meV_per_atom": 24}, "notes_on_the_results": {"notes": ["The gap with spin–orbit coupling is HSE06's, less the 0.19 eV that the coupling takes from r²SCAN+rVV10's gap in this cell.", "The structure is the supercell's average, in CdTe's symmetry, and the atoms lie up to 0.35 Å from its sites. A learned potential took the relaxation's first steps, and DFT finished it."]}, "run_times": {"this_property": ["r²SCAN+rVV10 single point, 7 runs (2 atoms): from 2 s (9×9×9 k-mesh) to 13 s (5×5×5 k-mesh) on 4 vCPUs, summing to 44 s.", "r²SCAN+rVV10 relaxation, 2 runs (2 atoms): 12 s (5×5×5 k-mesh, 5 steps) and 13 s (6×6×6 k-mesh, 4 steps) on 4 vCPUs (Intel Xeon).", "r²SCAN+rVV10 relaxation (70 atoms, 2×2×2 k-mesh, 4 steps): 9.5 min on 16 vCPUs (AMD EPYC).", "r²SCAN+rVV10 single point with band energies, 6 runs (2 atoms): from 1 s (6×6×6 k-mesh, bands at 2 k-points) to 5 s (6×6×6 k-mesh, bands at 45 k-points) on 4 vCPUs, summing to 19 s.", "r²SCAN+rVV10 single point with band energies (70 atoms, 1 k-point, bands at 1 k-point): 68 s on 16 vCPUs (AMD EPYC).", "r²SCAN+rVV10+SOC single point with band energies, 4 runs (2 atoms): from 5 s (35 k-points, bands at 2 k-points) to 15 s (5×5×5 k-mesh, bands at 6 k-points) on 4 vCPUs, summing to 42 s.", "r²SCAN+rVV10+SOC single point with band energies (70 atoms, 1 k-point, bands at 1 k-point): 30 min on 16 vCPUs (AMD EPYC).", "The learned potential PET-MAD, first guess at the structure, which DFT may not use (2 atoms): 9 s on 4 vCPUs (Intel Xeon).", "The learned potential PET-MAD, relaxations of the shaken end members, with the choice of their supercell (70 atoms): 24 s on 4 vCPUs (Intel Xeon).", "HSE06 single point with band energies, 4 runs (2 atoms, bands at 2 k-points): from 6 s to 18 s (both of those: 35 k-points) on 16 vCPUs (AMD EPYC), summing to 44 s.", "icet and the learned potential PET-MAD, search for a special quasirandom structure, and its relaxation to start DFT from (70 atoms): 32 s on 4 vCPUs (Intel Xeon).", "HSE06 single point with unfolded bands (70 atoms, 1 k-point, bands at 1 k-point): 5.9 min on 32 vCPUs (AMD EPYC).", "Together these used 14 vCPU-hours.", "Of these, the runs added for a random alloy's supercell used 14 vCPU-hours.", "Its runs, timed or not, include those on its pure end members."]}}